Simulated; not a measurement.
{"formula": "Ti5Ta5Nb2", "space_group": "P-1", "property": "plasma frequency and Fermi velocity", "method": {"name": "r²SCAN", "program": "The DFT code and BoltzTraP2 26.3.1", "known_error": "In our tests on 28 metals, its plasma frequencies missed the measured ones by 13% in the median and were mostly too high, most of all in the magnets Fe and FeSn, at 1.7 and 2.6 times the measured."}, "notes": ["BoltzTraP2 interpolated the bands from 11936 irreducible k-points. The sums over the Fermi surface are at 300 K, without spin–orbit coupling. The plasma frequency is Drude's, unscreened. All electrons are taken to have one mean free path λ, which isn't calculated. Correlations that make electrons heavier are left out."], "caution": "Some of these results are doubtful; see the notes after them.", "values": {"plasma_frequency_eV": 4.07, "rms_fermi_velocity_1e5_m_per_s": 2.72, "resistivity_times_mean_free_path_1e-16_ohm_m2": 8.85, "lowest_plasma_frequency_eV": 3.64, "highest_plasma_frequency_eV": 4.4, "resistivity_times_mean_free_path_along_best_axis_1e-16_ohm_m2": 7.77, "resistivity_times_mean_free_path_along_worst_axis_1e-16_ohm_m2": 10.7}, "structure": {"cell": {"a": 2.846, "b": 7.137, "c": 10.756, "alpha": 100.38, "beta": 94.43, "gamma": 97.48}, "sites": [["Ti", "1a", 0, 0, 0], ["Ti", "2i", 0.2286, 0.3319, 0.4138], ["Ti", "2i", 0.2894, 0.6586, 0.0854], ["Ta", "1f", 0.5, 0, 0.5], ["Ta", "2i", 0.0232, 0.3327, 0.6689], ["Ta", "2i", 0.4538, 0.6729, 0.8315], ["Nb", "2i", 0.2523, 0.0028, 0.7508]], "relaxed_in": "r²SCAN", "starting_structure": "a calculated one from the Alexandria database"}, "ground_state": {"method": "r²SCAN", "program": "dft", "energy_above_hull_meV_per_atom": 62, "magnetic_order": "none"}, "notes_on_the_results": {"notes": ["The plasma frequency is 4.40 eV at 10° from a, 4.12 at 10° from b and 3.64 at 13° from the normal to the ab plane, with a root mean square of 4.07. On their own k-mesh, these sums have 1.51 states per eV and atom at the Fermi level.", "The resistivity times λ is 7.77 × 10⁻¹⁶ Ω m² at 11° from a, 8.55 at 10° from b and 10.7 at 15° from the normal to the ab plane, with a harmonic mean of 8.85.", "These figures aren't quite converged: between the two densest k-meshes that were used, the lowest, the middle and the highest plasma frequency differ by 0.16, 0.13 and 0.14 eV, and their root mean square by 3%."]}, "run_times": {"this_property": ["r²SCAN single point with band energies, 22 runs (12 atoms, 210 k-points): from 22 s (bands at 196 k-points) to 54 s (bands at 1,194 k-points) on 16 vCPUs (AMD EPYC), summing to 14 min.", "BoltzTraP2, band interpolation and Boltzmann transport, 3 runs (12 atoms, 14 bands): from 4 s (196 irreducible k-points) to 9 s (1,410 irreducible k-points) on 4 vCPUs (Intel Xeon), summing to 18 s.", "BoltzTraP2, band interpolation and Boltzmann transport, 2 runs (12 atoms, 14 bands): 40 s (3,998 irreducible k-points) and 12 min (11,936 irreducible k-points) on 32 vCPUs.", "Together these used 10 vCPU-hours."]}}